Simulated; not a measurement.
{"formula": "K2Re3S6", "space_group": "C2/c", "property": "effective masses", "method": {"name": "r²SCAN without spin–orbit coupling or phonons, as the bare bands' conductivity masses, averaged over each edge's carriers at 300 K", "program": "The DFT code and BoltzTraP2 26.3.1", "known_error": "In our tests against HSE06 with spin–orbit coupling, r²SCAN's mean masses were 8% off for the electrons of 12 semiconductors and 13% off for the holes of nine, which were mostly too light."}, "notes": ["A carrier's mass is the harmonic mean over directions.", "The distance to the next band is the least at one k-point, among the states within 0.1 eV of the edge.", "Spin–orbit coupling on its heavy atoms can change the masses markedly.", "Coordinates of k are in the reciprocal axes of the conventional cell.", "The remaining notes are on the crystal's structure and ground state.", "The gap in r²SCAN is typically 20 to 30% too narrow, by our tests."], "structure": {"cell": {"a": 16.571, "b": 9.787, "c": 11.909, "beta": 91.47}, "sites": [["K", "4e", 0, 0.1084, 0.25], ["K", "4e", 0, 0.7141, 0.25], ["K", "8f", 0.116, 0.2578, 0.0189], ["Re", "8f", 0.1565, 0.3474, 0.475], ["Re", "8f", 0.2074, 0.1751, 0.6287], ["Re", "8f", 0.2078, 0.1067, 0.4151], ["S", "8f", 0.0299, 0.4705, 0.4259], ["S", "8f", 0.0836, 0.1385, 0.5182], ["S", "8f", 0.1475, 0.083, 0.8021], ["S", "8f", 0.1637, 0.4046, 0.6705], ["S", "8f", 0.1642, 0.2787, 0.2815], ["S", "8f", 0.2426, 0.4598, 0.9348]], "relaxed_in": "r²SCAN", "starting_structure": "a measured one from the Crystallography Open Database"}, "values": {"electron_mass_mₑ": 2.0, "electron_masses_by_direction_mₑ": {"at 2° from the normal to the bc plane": 1.3, "at 2° from c": 1.9, "along b": 4.7}, "electron_density_of_states_mass_mₑ": 2.0, "effective_density_of_conduction_states_at_300_K_per_cm3": 7.3e+19, "conduction_bottom_at": "zone-boundary point k = (1, 0, 0)", "distance_to_the_next_conduction_band_eV": 0.03, "hole_mass_mₑ": 1.5, "hole_masses_by_direction_mₑ": {"along b": 0.87, "along c": 1.5, "normal to the bc plane": 7.7}, "hole_density_of_states_mass_mₑ": 1.8, "effective_density_of_valence_states_at_300_K_per_cm3": 6.1e+19, "valence_top_at": "zone-boundary point k = (1, 0, 0)", "distance_to_the_next_valence_band_eV": 0.03}, "ground_state": {"method": "r²SCAN", "program": "dft", "energy_above_hull_meV_per_atom": 0, "magnetic_order": "none"}, "run_times": {"this_property": ["r²SCAN single point with band energies, 5 runs (44 atoms, 16 k-points): from 14 s (bands at 21 k-points) to 5.5 min (bands at 320 k-points) on 16 vCPUs (AMD EPYC), summing to 12 min.", "BoltzTraP2, band interpolation and Boltzmann transport (44 atoms, 13 bands, 398 irreducible k-points): 4 s on 4 vCPUs (AMD EPYC).", "Together these used 3.2 vCPU-hours."]}}